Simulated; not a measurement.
{"formula": "SrSn2Br6·5H2O", "space_group": "C2/c", "property": "orbital make-up of the electronic states", "method": {"name": "r²SCAN+rVV10, with Löwdin's projections of the states", "program": "our DFT code", "known_error": "In our tests on 61 crystals, our DFT code and VASP agreed within 0.05 eV on a centre and 1 point on a share nine times in ten, but another choice of orbitals often changes a share by 10 to 60% of itself, and typically moves a centre by 0.1 eV, or by 0.3 for an early metal's d and 0.7 for a metal's p."}, "notes": ["Our DFT code projects the states on free atoms' orbitals, made orthogonal by Löwdin's method, and our own script averages over energy, so counts and shares are approximate.", "A shell's centre is the mean energy of the middle 80% of its filled states, over all its element's atoms, and its marks are the means around their 10% and 90% points. Its count includes its share of the bonds, so a formally empty shell has one too.", "What a shell has below the lowest energy that is counted, as in the 2s bands of N, O and F, is left out, so its count can be short.", "Energies are from the valence-band top, and states are counted down to −12 eV, or −17 for Sn 5s. A shell may have gaps between its marks, so its centre is a mean and needn't be a level. Weight in a distant band can pull a mark far out, and the centre too.", "The shares of the highest filled and the lowest empty state are means over any states that are degenerate with them. Those within 0.3 eV can differ, since a flatter band nearby can outweigh that state.", "The rest of the states lies in shells that aren't named, such as most elements' outer s, or in no orbital, as between the atoms. Most metals' empty p shells aren't projected on, so their neighbours' counts and shares take in part of that weight.", "The empty d shell of Sr is projected on for the shares, and not for the counts.", "The d shell of Sr is wide enough to take in part of the neighbours' states, so its weight in the filled states can be too high.", "These states are calculated without spin–orbit coupling, which would split Br 4p and Sn 5p.", "The remaining notes are on the crystal's structure and ground state.", "The gap in r²SCAN+rVV10 is typically 20 to 30% too narrow, by our tests."], "caution": "The crystal's structure or ground state is in some doubt; see the notes after the results.", "values": {"filled_shells": {"Sn 5s": {"electrons_per_atom": 1.9, "centre_eV": -4.57, "lower_mark_eV": -7.1, "upper_mark_eV": -0.2}, "Sn 5p": {"electrons_per_atom": 1.2, "centre_eV": -2.58, "lower_mark_eV": -3.3, "upper_mark_eV": -0.9}, "O 2p": {"electrons_per_atom": 5.0, "centre_eV": -4.92, "lower_mark_eV": -8.4, "upper_mark_eV": -2.3}, "H 1s": {"electrons_per_atom": 0.4, "centre_eV": -7.74, "lower_mark_eV": -8.6, "upper_mark_eV": -4.4}, "Br 4p": {"electrons_per_atom": 5.5, "centre_eV": -1.8, "lower_mark_eV": -3.6, "upper_mark_eV": -0.7}}, "shares_within_0.3_eV_of_the_valence_band_top_percent": {"Br 4p": 65, "Sn 5s": 26, "Sn 5p": 6, "O 2p": 1, "the rest": 1}, "shares_within_0.3_eV_of_the_conduction_band_bottom_percent": {"Sn 5p": 68, "Br 4p": 14, "H 1s": 3, "Sn 5s": 1, "O 2p": 1, "Sr 4d": 1, "the rest": 12}, "shares_of_the_highest_filled_state_percent": {"Br 4p": 64, "Sn 5s": 27, "Sn 5p": 8, "O 2p": 1, "the rest": 1}, "shares_of_the_lowest_empty_state_percent": {"Sn 5p": 65, "Br 4p": 13, "H 1s": 5, "Sn 5s": 2, "O 2p": 2, "Sr 4d": 1, "the rest": 12}}, "structure": {"cell": {"a": 14.972, "b": 12.216, "c": 9.267, "beta": 111.25}, "sites": [["Sr", "4e", 0, 0.017, 0.25], ["Sn", "8f", 0.1306, 0.39, 0.9599], ["O", "4e", 0, 0.2215, 0.25], ["O", "8f", 0.0709, 0.0877, 0.5512], ["O", "8f", 0.1766, 0.0807, 0.3184], ["H", "8f", 0.0515, 0.1642, 0.5468], ["H", "8f", 0.0543, 0.2702, 0.2678], ["H", "8f", 0.1405, 0.0926, 0.5851], ["H", "8f", 0.1943, 0.1566, 0.3126], ["H", "8f", 0.2183, 0.0395, 0.2793], ["Br", "8f", 0.0634, 0.3647, 0.5905], ["Br", "8f", 0.1409, 0.1656, 0.953], ["Br", "8f", 0.1924, 0.3673, 0.2866]], "relaxed_in": "r²SCAN+rVV10", "starting_structure": "a calculated one from the Materials Project"}, "ground_state": {"method": "r²SCAN+rVV10", "program": "our DFT code", "energy_above_hull_meV_per_atom": 8, "magnetic_order": "none"}, "notes_on_the_results": {"notes": ["The remaining notes are on the crystal's structure and ground state.", "Started from a learned potential's guess instead, DFT relaxes the crystal into another form, with space group C2/c and 16.40 Å³ per atom, which is 8 meV per atom lower.", "The crystal lies 8 meV per atom above another structure of this formula, one from the Materials Project in space group C2/c too but with its atoms arranged differently."]}, "run_times": {"this_property": ["Our DFT code, r²SCAN+rVV10 single point with density of states, 2 runs (48 atoms, 3×3×3 k-mesh, 252-point k-mesh for the density of states): 1.7 min each on 16 vCPUs (AMD EPYC).", "Of these, the runs added for the analysis of the shells (methods run: r²SCAN+rVV10) used 27 vCPU-minutes.", "Of these, the runs added for the analysis of the band edges (methods run: r²SCAN+rVV10) used 27 vCPU-minutes.", "A calculation may also rest on runs that weren't added for it."]}}